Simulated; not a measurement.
{"material": "amorphous Mg₅₀Si₅₀ oxynitride with 40% N", "nominal_atomic_percent": {"Mg": 22.22, "N": 22.22, "O": 33.33, "Si": 22.22}, "how_its_cells_were_made": "The learned potential PET-MAD-S 1.6 cooled 6 melts of about 99 atoms (starting temperature 3700 to 4000 K) at 82 to 87 K/ps, with its pressure corrected to DFT's, to 45% of their starting temperature, and then to 300 K in a few ps. VASP, in r²SCAN+rVV10 without spin, then relaxed each glass's atoms and volume at 0 K. Springs kept the hot anions from pairing. So fast a quench leaves more disorder than a real glass has, and the composition may really crystallise or unmix.", "cell": "Number 5 of 6. One cell's values scatter about the glass's.", "atoms_in_the_cell": {"Mg": 22, "N": 22, "O": 33, "Si": 22}, "structure": {"method": "A learned potential's quench, last relaxed in r²SCAN+rVV10 by our DFT code.", "cubic_cell_side_angstrom": 10.467, "positions_angstrom": {"Mg": [[6.17, 2.91, 8.87], [3.19, 1.54, 0.2], [3.25, 9.41, 7.29], [6.88, 8.09, 2.5], [4.02, 5.53, 4.15], [0.67, 3.11, 1.43], [5.38, 8.71, 9.48], [1.81, 6.11, 1.03], [5.05, 9.64, 4.82], [5.75, 2.35, 5.69], [1.0, 5.24, 3.98], [2.38, 6.77, 8.55], [9.09, 5.09, 1.35], [7.7, 8.08, 7.86], [7.45, 6.48, 4.93], [2.58, 8.52, 3.0], [0.31, 0.2, 3.13], [2.48, 2.34, 5.11], [10.05, 6.34, 6.93], [5.92, 2.24, 2.12], [2.6, 4.68, 6.74], [9.21, 0.94, 6.14]], "N": [[0.2, 10.35, 7.02], [2.66, 0.82, 7.97], [3.83, 1.97, 2.07], [5.09, 4.21, 2.66], [9.23, 3.68, 7.83], [0.15, 1.59, 9.22], [7.36, 2.05, 3.55], [7.83, 2.13, 9.72], [0.64, 4.94, 5.99], [2.56, 3.97, 3.76], [4.16, 2.82, 9.4], [8.68, 7.64, 3.4], [1.7, 7.77, 6.96], [9.72, 7.96, 8.28], [9.14, 10.36, 4.36], [2.63, 4.19, 0.91], [0.99, 9.39, 10.1], [7.13, 0.75, 5.98], [6.98, 10.02, 8.79], [7.12, 5.72, 1.19], [3.85, 10.17, 0.11], [4.16, 9.83, 2.82]], "O": [[0.82, 2.34, 6.64], [0.97, 6.68, 9.85], [10.11, 8.07, 5.63], [9.88, 3.84, 0.07], [5.21, 9.44, 6.91], [5.8, 8.56, 0.99], [8.11, 5.88, 6.73], [6.53, 7.16, 9.18], [2.71, 4.93, 8.67], [5.89, 6.58, 3.61], [0.61, 8.79, 2.68], [4.38, 1.28, 4.69], [0.67, 1.12, 1.33], [2.27, 6.85, 4.07], [5.33, 1.46, 7.65], [0.21, 6.12, 2.27], [2.74, 7.82, 1.13], [9.48, 7.73, 0.72], [6.64, 9.78, 3.62], [3.32, 8.83, 5.24], [7.63, 8.3, 5.77], [3.67, 6.17, 6.04], [7.6, 4.73, 3.74], [3.43, 8.26, 9.05], [9.71, 3.61, 2.78], [6.29, 0.6, 0.9], [3.61, 3.03, 6.62], [6.56, 3.69, 6.89], [4.83, 5.36, 10.18], [7.15, 4.74, 9.09], [8.97, 10.4, 0.27], [1.99, 0.85, 3.87], [9.21, 2.98, 5.27]], "Si": [[2.71, 8.94, 10.4], [8.48, 3.28, 3.79], [0.08, 0.36, 0.0], [6.4, 5.85, 10.1], [10.43, 7.96, 9.84], [6.29, 0.11, 7.32], [7.53, 0.52, 10.12], [8.86, 8.7, 4.74], [9.99, 7.65, 2.32], [9.35, 2.83, 9.38], [3.8, 2.04, 7.92], [10.25, 3.61, 6.43], [0.26, 8.71, 7.05], [7.74, 4.54, 7.55], [6.35, 5.28, 2.64], [5.0, 9.92, 1.33], [3.48, 3.63, 2.38], [7.53, 0.5, 4.27], [3.57, 4.33, 9.91], [2.66, 7.4, 5.59], [3.54, 0.85, 3.3], [1.01, 1.08, 7.8]]}}, "density": {"method": "The volume that VASP's r²SCAN+rVV10 gave after the learned potential's quench.", "known_error": "It was 4% from the measured density (root mean square) in 45 oxide glasses and dense films.", "g_per_cm3": 2.88}, "thermal_conductivity": {"method": "Calculated by the harmonic theory of Allen and Feldman, in r²SCAN+rVV10 without spin, by our plane-wave PAW DFT code. That relaxed the cell's atoms again at its volume, to 0.003 eV/Å, and found its force constants by perturbation theory, at 500 eV and Γ. They were interpolated to 4×4×4 wavevectors, with the long-ranged forces of the Born charges. A mode's diffusivity sums its couplings to the others by the heat flux, and we gave that sum's delta function a Gaussian's standard deviation of 1.5 meV, which is four spacings of the lower half of the modes. The modes have Bose–Einstein statistics, and the structure is frozen at every temperature. Anharmonicity, the long free paths of sound waves, any electrons' heat and a film's interfaces are left out.", "known_error": "It usually reads low, and it failed its check on films. For about 55 bulk oxide glasses at room temperature, it gave a median 0.8 of the measured value, and 0.65 to 1.1 for eight in ten. About a quarter of those were measured as diffusivities, which we multiplied by our own heat capacities. For 19 oxide and nitride films the median was 0.8 too, but that range was 0.5 to 1.6, and it predicted the changes between one laboratory's films no better than assuming none. In–Zn and In–Ga–Zn oxides read 0.45 to 0.75, and no oxide of Hf or Zr could be checked. Other temperatures are nearly unchecked, and the cold values can be much lower still, as Si₃N₄'s was at 100 K.", "at_300_k_w_per_m_k": 1.23, "along_x_y_and_z_at_300_k_w_per_m_k": [1.17, 1.22, 1.3], "by_temperature_w_per_m_k": {"100 K": 0.525, "150 K": 0.797, "200 K": 0.991, "250 K": 1.13, "300 K": 1.23, "400 K": 1.36, "500 K": 1.44, "600 K": 1.48}}, "dielectric_response": {"method": "Perturbation theory in r²SCAN+rVV10 by our DFT code, on a shifted 2×2×2 mesh, with the ions' part from the harmonic modes at Γ. One soft mode can dominate that part in a cell.", "known_error": "These weren't themselves checked against measurements. In 356 oxide cells both constants were a median 2% above those of a method in VASP, whose static constant erred by about 25% against measured oxides. That one was 1.6 to 1.8 times too high for five of nine films with much La or Zr, and only 0.4 to 0.6 of the four highest measured constants, those of Nb₂O₅, SrTa₂O₆, LaLuO₃ and a bismuth borate.", "electronic_dielectric_constant": 3.14, "static_dielectric_constant": 8.46, "mean_born_charges_e": {"Mg": 2.03, "N": -2.22, "O": -1.9, "Si": 3.05}}, "run_times": ["r²SCAN+rVV10 relaxation, perturbation theory with a field and Allen–Feldman sums in our DFT code (99 atoms): 381 s on 16 vCPUs (AMD EPYC)."]}